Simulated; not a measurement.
{"formula": "TaWTe4", "space_group": "Cm", "property": "surface energy and work function", "of": {"face": "(4 0 1)", "terminations": ["Te (out of TaTe), with W (out of WTe) at 1.56 Å and Te at 1.96 Å beneath it as cut", "Te (out of WTe), with Ta (out of TaTe) at 1.56 Å and Te at 1.94 Å beneath it as cut"]}, "method": {"name": "r²SCAN+rVV10 on a slab", "program": "dft", "known_error": "In our r²SCAN tests, work functions were 0.2 eV too low on average and up to 0.7 (37 faces of 16 crystals), and five elements' mean surface energies within 21% of measurement; compounds' are untested."}, "notes": ["The surface stress is rough: in our test on one face of a metal, it went from 0.8 to 1.9 N/m with the mesh and the thickness.", "Layers, chains or molecules can stay where the learned potential left them, with forces under the limit, so the outer atoms' moves are unsure.", "The cut isn't flat, but goes round some atoms.", "The cut breaks 1.7 Ta–Te (2.90 Å) and 1.7 W–Te (2.84 Å) bonds per nm², for the two new faces together.", "The slab's two sides differ, so its energy and stress are their means, and any pair of numbers is in the order of the terminations.", "The slab is bare and stoichiometric. A learned potential (PET-OMat) chose its cut and starting positions, from which r²SCAN+rVV10 relaxed it, with its middle held. A reconstruction may have been missed, and no other thickness was tried.", "The values leave out spin–orbit coupling."], "values": {"mean_surface_energy_J_per_m2": 0.42, "work_function_eV": [5.02, 5.08], "mean_tensile_surface_stress_averaged_over_directions_N_per_m": 0.9, "outer_atoms_move_out_from_slab_middle_A": [{"Te": -0.05}, {"Te": -0.04}]}, "structure": {"cell": {"a": 14.5, "b": 3.541, "c": 6.491, "beta": 109.9}, "sites": [["Ta", "2a", 0, 0, 0], ["W", "2a", 0.4867, 0, 0.6319], ["Te", "2a", 0.0961, 0, 0.4724], ["Te", "2a", 0.3904, 0, 0.1705], ["Te", "2a", 0.6468, 0, 1.0092], ["Te", "2a", 0.8417, 0, 0.6173]], "relaxed_in": "r²SCAN+rVV10", "starting_structure": "a calculated one from the Alexandria database", "slab": {"atoms": 30, "thickness_A": 13.1, "surface_cell": {"a": 3.54, "b": 16.98, "gamma": 84.0}}}, "ground_state": {"method": "r²SCAN+rVV10", "program": "dft", "energy_above_hull_meV_per_atom": 10, "magnetic_order": "none"}, "run_times": {"this_property": ["The learned potential PET-OMat, first guess at the structure, which DFT may not use (6 atoms): 13 s on 4 vCPUs (AMD EPYC).", "The learned potential PET-OMat, screening and relaxations of candidate slabs, 2 runs (at most 112 atoms): 30 s (1 face) and 2.1 min (13 faces) on 16 vCPUs (AMD EPYC).", "r²SCAN+rVV10 relaxation in a fixed cell, 2 runs (cell with vacuum, 6 steps): 34 s (12 atoms, 66 k-points) and 3.5 min (30 atoms, 33 k-points) on 16 vCPUs (Intel Xeon).", "r²SCAN+rVV10 single point, 4 runs: from 19 s (6 atoms, 1,440 k-points) to 3.1 min (30 atoms, 64 k-points, cell with vacuum) on 16 vCPUs, summing to 5.3 min.", "Together these used 3.2 vCPU-hours.", "These runs were for 2 cuts of its faces together."]}}